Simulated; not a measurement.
{"material": "amorphous SiO₂/largely crystalline HfO₂ with an oxide layer of 75% Mg and 25% Ge", "family": "dipole layers between amorphous silica and largely crystalline hafnia", "design": {"dopant": "Ge", "codopant": "Mg", "share": 75}, "added_cations_1e14_per_cm2": {"Ge": 1.81, "Mg": 5.44}, "method": "Learned potentials made this structure. NEP89 quenched the two films, and PET-MAD relaxed them, and then, with every mass set to 25 u, melted the middle of the stack at 5000 K, held it at 3200 K for 4.5 ps, cooled it to 1400 K in 9 ps and then to 100 K, and relaxed it. r²SCAN at 500 eV (PAW, Γ point, dipole correction) then relaxed it for up to 12 steps, towards 0.12 eV/Å. Atoms tagged 0 stayed where the potentials put them, and those tagged 2 moved as one body. The undoped stacks' and crystalline oxides' values were calculated beforehand in the DFT code, with the same PAW files. A threshold shift is the vacuum step of a blank, which is the same stack with a layer of HfO₂, less this stack's.", "check_against_measurements": "This method missed its check: for six elements, differences between mean shifts were 0.32 V off, where 0.25 was allowed and predicting no change gives 0.44. That supports a large change's direction, and not its size. The other quantities are unchecked. No measured shift was compared for Ge.", "limits": "There is no silicon channel, gate metal or fixed charge, and the layer was put at the interface by hand. The potentials have no explicit long-range electrostatics. PET-MAD's energies favour large dipoles more than r²SCAN's do, so it probably exaggerates differences between layers. The slab's free faces can set its gap. The melt's height is fixed by an assumed volume for each oxide, which the added thickness mostly repeats.", "note": "This is one small glass. Its step scatters from glass to glass by 0.6 to 1.2 V, depending on the layer, so only the mean of many is a prediction. A state's shares are as the DFT code divides it among the atoms, and another division would give other shares.", "zero_of_the_shifts": "The blank only adds HfO₂ to HfO₂, which should shift nothing, yet its vacuum step lies 0.26 ± 0.05 V from that of the stack with no layer, for an unknown cause. So the zero of these shifts is unsure by about that much, and those from the blank were mostly more negative than the measured ones.", "threshold_shift_of_all_cells_V": {"mean": -0.305, "standard_error": 0.086, "cells": 127, "mean_from_the_stack_with_no_layer": -0.042}, "r2SCAN": {"vacuum_step_hafnia_less_silica_eV": -0.795, "slab_gap_eV": 4.04, "highest_filled_state_shares": {"Si": 0.04, "O": 0.94, "Hf": 0.0, "Mg": 0.01, "Ge": 0.0}, "lowest_empty_state_shares": {"Si": 0.01, "O": 0.48, "Hf": 0.45, "Mg": 0.05, "Ge": 0.01}, "threshold_shift_V": -0.598, "largest_force_left_eV_per_angstrom": 0.059, "dopants": {"Ge": {"effective_coordination_number": 3.98, "oxygen_bond_angstrom": 1.744, "share_of_its_oxygens_on_Si": 0.38, "share_of_its_oxygens_on_Hf": 0.5}, "Mg": {"effective_coordination_number": 3.99, "oxygen_bond_angstrom": 2.004, "share_of_its_oxygens_on_Si": 0.48, "share_of_its_oxygens_on_Hf": 0.57}}, "Si_O_Si_bridges": 43, "oxygens_on_one_Si": 10, "O_O_bonds": 0}, "structure_from_the_learned_potentials": {"cell_angstrom": [10.5, 10.5, 28.0], "elements": "Si O O O O O O O O O Si Si O Si O O O O O Si O O Si Si Si O O Si O O O O O Si Si Si Si O O O Si O Si O O Si O Si O O O O O O O Si Si O O Si O Si Si O O Si O O O O O Si Hf Hf O Hf Hf O O O Hf O Hf O O O O O O O O O O O Hf Hf O O O O O O O O O O O Hf O O O Hf O Hf Hf O Hf O O Hf O Hf Hf O O Hf O O Hf O O Hf Hf O Hf O O O Hf O Hf O O Hf O Mg Mg O O O O Ge O Mg Mg Ge O O Mg O O Mg", "tags": "010010000000111110100001100110100011110101010110101010110010011000011110111212122212222222211122112221121221121212111212122211122111212111121221111111111111111111", "positions_angstrom": [[1.001, 0.464, 6.074], [0.722, 9.16, 9.83], [0.733, 9.462, 5.448], [10.414, 1.648, 5.733], [0.412, 7.656, 12.075], [9.079, 9.995, 8.412], [3.467, 5.588, 7.287], [7.79, 6.24, 5.086], [2.524, 7.428, 5.461], [0.857, 7.606, 7.399], [3.625, 1.691, 6.538], [9.263, 5.832, 5.669], [0.594, 4.047, 10.633], [10.376, 0.975, 11.738], [0.719, 2.22, 12.43], [5.331, 4.142, 11.001], [5.374, 8.43, 11.85], [1.061, 4.887, 7.636], [0.912, 10.276, 12.204], [0.24, 6.236, 8.029], [2.949, 3.075, 7.025], [9.174, 3.035, 7.766], [0.988, 7.881, 5.797], [9.877, 5.131, 10.491], [4.058, 3.423, 10.314], [4.939, 6.402, 5.138], [7.831, 2.153, 5.708], [1.474, 3.545, 11.907], [0.018, 6.343, 9.615], [4.55, 7.909, 7.218], [4.737, 2.17, 9.602], [6.599, 3.22, 7.766], [0.977, 0.293, 7.68], [2.572, 4.368, 7.899], [6.61, 3.164, 11.422], [0.075, 10.381, 8.99], [4.633, 9.987, 14.495], [7.418, 9.002, 10.258], [10.41, 6.859, 5.076], [3.425, 0.034, 15.416], [3.802, 6.824, 6.253], [7.406, 2.61, 10.108], [9.294, 2.764, 6.142], [8.575, 4.658, 9.611], [5.089, 1.95, 5.87], [6.44, 7.824, 10.802], [3.091, 4.301, 9.406], [7.906, 3.385, 8.743], [3.013, 2.928, 11.486], [3.947, 0.714, 7.771], [2.77, 8.618, 11.407], [9.305, 6.053, 7.293], [10.459, 1.09, 10.086], [6.349, 5.993, 7.248], [1.674, 4.722, 12.987], [4.133, 9.41, 11.552], [7.565, 9.588, 8.742], [6.233, 4.165, 5.311], [8.917, 0.844, 12.28], [6.339, 5.727, 5.642], [6.504, 0.295, 8.516], [4.976, 0.688, 9.005], [1.137, 8.847, 11.395], [2.498, 0.951, 5.626], [7.126, 8.416, 7.723], [6.422, 2.822, 6.179], [9.533, 4.225, 5.417], [9.536, 5.478, 12.074], [5.645, 7.199, 9.532], [4.079, 10.384, 12.911], [4.473, 10.23, 10.204], [5.906, 7.376, 7.953], [1.758, 2.892, 18.772], [8.967, 8.249, 18.629], [7.652, 6.335, 14.307], [8.804, 6.908, 22.495], [5.121, 8.122, 18.903], [1.801, 8.162, 20.91], [5.252, 7.016, 17.136], [1.804, 0.187, 21.105], [3.553, 9.574, 21.394], [5.303, 8.162, 20.912], [3.638, 5.366, 17.554], [0.056, 5.758, 22.918], [3.553, 2.951, 22.865], [8.804, 5.435, 21.109], [0.053, 8.198, 22.867], [5.302, 2.911, 20.909], [7.049, 2.95, 22.865], [7.053, 8.2, 22.87], [3.555, 0.511, 22.919], [0.474, 0.068, 15.584], [3.542, 4.134, 19.305], [5.462, 1.004, 17.554], [3.554, 4.323, 21.394], [0.053, 9.572, 21.397], [0.371, 5.487, 15.267], [8.3, 1.275, 17.815], [0.054, 2.949, 22.863], [7.052, 0.51, 22.924], [1.804, 2.912, 20.909], [0.033, 4.118, 19.283], [10.238, 6.778, 19.026], [3.554, 5.76, 22.921], [5.092, 4.02, 17.257], [8.802, 8.162, 20.912], [5.305, 0.186, 21.105], [6.904, 7.213, 15.98], [3.284, 1.661, 18.641], [5.302, 5.437, 21.106], [2.241, 8.91, 17.172], [7.053, 9.573, 21.399], [1.653, 6.208, 17.59], [1.805, 6.907, 22.492], [5.114, 2.746, 18.686], [0.688, 2.631, 15.084], [7.023, 0.452, 16.504], [8.802, 0.186, 21.11], [7.212, 6.654, 11.529], [5.304, 1.658, 22.492], [9.316, 3.772, 16.989], [8.803, 1.658, 22.494], [5.303, 6.908, 22.495], [7.052, 5.761, 22.919], [0.274, 1.751, 18.118], [2.08, 4.136, 15.008], [10.141, 8.053, 16.787], [0.054, 0.51, 22.919], [1.804, 1.659, 22.492], [3.401, 5.633, 15.511], [0.067, 9.308, 19.243], [1.608, 7.78, 18.83], [7.052, 4.323, 21.394], [3.771, 9.478, 19.176], [0.054, 4.323, 21.393], [7.033, 3.66, 19.223], [7.037, 8.927, 19.201], [8.248, 1.414, 15.21], [8.855, 2.957, 18.801], [1.806, 5.437, 21.102], [10.197, 5.664, 17.131], [3.549, 8.201, 22.864], [8.802, 2.912, 20.91], [9.926, 1.801, 16.249], [4.972, 8.435, 14.789], [4.239, 1.958, 12.894], [0.661, 6.493, 13.538], [7.404, 4.006, 12.569], [5.992, 0.361, 14.634], [2.196, 3.823, 17.053], [7.455, 9.014, 16.5], [0.908, 8.918, 15.953], [1.604, 8.024, 14.639], [3.488, 0.12, 17.495], [3.346, 7.54, 15.356], [7.91, 5.663, 12.74], [6.05, 1.915, 12.268], [3.138, 2.614, 14.248], [7.469, 1.135, 13.432], [8.204, 6.536, 17.31], [3.558, 6.851, 19.072], [1.863, 1.089, 14.499]]}, "structure_after_r2SCAN": {"cell_angstrom": [10.5, 10.5, 28.0], "elements": "Si O O O O O O O O O Si Si O Si O O O O O Si O O Si Si Si O O Si O O O O O Si Si Si Si O O O Si O Si O O Si O Si O O O O O O O Si Si O O Si O Si Si O O Si O O O O O Si Hf Hf O Hf Hf O O O Hf O Hf O O O O O O O O O O O Hf Hf O O O O O O O O O O O Hf O O O Hf O Hf Hf O Hf O O Hf O Hf Hf O O Hf O O Hf O O Hf Hf O Hf O O O Hf O Hf O O Hf O Mg Mg O O O O Ge O Mg Mg Ge O O Mg O O Mg", "tags": "010010000000111110100001100110100011110101010110101010110010011000011110111212122212222222211122112221121221121212111212122211122111212111121221111111111111111111", "positions_angstrom": [[1.001, 0.464, 6.074], [0.674, 9.116, 9.828], [0.733, 9.462, 5.448], [10.414, 1.648, 5.733], [0.378, 7.623, 12.112], [9.079, 9.995, 8.412], [3.467, 5.588, 7.287], [7.79, 6.24, 5.086], [2.524, 7.428, 5.461], [0.857, 7.606, 7.399], [3.625, 1.691, 6.538], [9.263, 5.832, 5.669], [0.646, 4.024, 10.52], [10.352, 0.899, 11.702], [0.565, 2.222, 12.33], [5.312, 4.044, 11.042], [5.364, 8.305, 11.809], [1.061, 4.887, 7.636], [0.966, 10.248, 12.181], [0.24, 6.236, 8.029], [2.949, 3.075, 7.025], [9.174, 3.035, 7.766], [0.988, 7.881, 5.797], [9.909, 5.084, 10.448], [4.049, 3.35, 10.311], [4.939, 6.402, 5.138], [7.831, 2.153, 5.708], [1.459, 3.439, 11.808], [0.017, 6.338, 9.613], [4.55, 7.909, 7.218], [4.764, 2.108, 9.617], [6.599, 3.22, 7.766], [0.977, 0.293, 7.68], [2.572, 4.368, 7.899], [6.594, 3.043, 11.408], [0.075, 10.353, 8.979], [4.548, 9.658, 14.437], [7.405, 8.971, 10.247], [10.41, 6.859, 5.076], [3.352, -0.339, 15.393], [3.802, 6.824, 6.253], [7.417, 2.566, 10.082], [9.294, 2.764, 6.142], [8.575, 4.646, 9.604], [5.089, 1.95, 5.87], [6.471, 7.75, 10.779], [3.136, 4.273, 9.392], [7.906, 3.385, 8.743], [2.968, 2.774, 11.404], [3.947, 0.714, 7.771], [2.736, 8.48, 11.285], [9.305, 6.053, 7.293], [10.47, 1.06, 10.06], [6.349, 5.993, 7.248], [1.719, 4.557, 12.927], [4.104, 9.252, 11.482], [7.565, 9.588, 8.742], [6.233, 4.165, 5.311], [8.898, 0.645, 12.212], [6.339, 5.727, 5.642], [6.504, 0.295, 8.516], [4.97, 0.636, 9.005], [1.116, 8.78, 11.384], [2.498, 0.951, 5.626], [7.126, 8.416, 7.723], [6.422, 2.822, 6.179], [9.533, 4.225, 5.417], [9.584, 5.371, 12.042], [5.657, 7.139, 9.518], [3.994, 10.159, 12.872], [4.469, 10.136, 10.174], [5.906, 7.376, 7.953], [1.708, 2.336, 18.722], [8.917, 7.679, 18.624], [7.658, 6.143, 14.232], [8.754, 6.228, 22.472], [5.062, 7.518, 18.873], [1.75, 7.483, 20.888], [5.151, 6.612, 17.002], [1.754, -0.492, 21.082], [3.503, 8.895, 21.371], [5.253, 7.483, 20.89], [3.572, 4.777, 17.479], [0.006, 5.079, 22.896], [3.503, 2.272, 22.843], [8.753, 4.756, 21.086], [0.003, 7.518, 22.844], [5.252, 2.232, 20.886], [6.999, 2.271, 22.842], [7.002, 7.521, 22.847], [3.504, -0.168, 22.896], [0.433, -0.397, 15.518], [3.482, 3.537, 19.264], [5.409, 0.459, 17.538], [3.503, 3.644, 21.371], [0.003, 8.893, 21.374], [0.27, 5.09, 15.128], [8.25, 0.802, 17.719], [0.004, 2.27, 22.841], [7.002, -0.169, 22.901], [1.754, 2.233, 20.886], [0.011, 3.482, 19.308], [10.178, 6.187, 18.932], [3.504, 5.081, 22.899], [5.055, 3.465, 17.227], [8.752, 7.483, 20.89], [5.255, -0.493, 21.082], [6.839, 6.863, 15.913], [3.22, 1.087, 18.612], [5.252, 4.758, 21.083], [2.197, 8.403, 17.149], [7.003, 8.894, 21.376], [1.58, 5.695, 17.477], [1.755, 6.228, 22.47], [5.056, 2.18, 18.663], [0.606, 2.191, 14.995], [6.951, 0.051, 16.401], [8.752, -0.493, 21.087], [7.301, 6.6, 11.473], [5.254, 0.978, 22.47], [9.281, 3.326, 16.976], [8.753, 0.979, 22.471], [5.253, 6.228, 22.472], [7.002, 5.082, 22.896], [0.224, 1.221, 18.02], [1.958, 3.745, 14.927], [10.086, 7.585, 16.727], [0.004, -0.169, 22.897], [1.754, 0.98, 22.47], [3.355, 5.152, 15.466], [0.04, 8.702, 19.224], [1.57, 7.202, 18.786], [7.002, 3.644, 21.371], [3.708, 8.853, 19.158], [0.004, 3.644, 21.371], [6.978, 3.083, 19.213], [6.98, 8.298, 19.172], [8.191, 1.031, 15.128], [8.816, 2.426, 18.762], [1.756, 4.758, 21.08], [10.104, 5.231, 16.985], [3.499, 7.522, 22.842], [8.752, 2.233, 20.888], [9.878, 1.329, 16.168], [4.891, 8.102, 14.701], [4.216, 1.716, 12.837], [0.669, 6.262, 13.446], [7.434, 3.881, 12.51], [5.904, 0.046, 14.545], [2.14, 3.296, 16.975], [7.401, 8.64, 16.399], [0.873, 8.463, 15.927], [1.635, 7.592, 14.633], [3.446, -0.431, 17.475], [3.368, 7.094, 15.419], [7.936, 5.53, 12.659], [6.043, 1.773, 12.234], [3.016, 2.253, 14.136], [7.418, 0.847, 13.355], [8.114, 6.113, 17.222], [3.51, 6.232, 18.999], [1.826, 0.666, 14.43]]}, "run_times": ["melt and quench of 2 cells with the learned potential PET-MAD, 64 runs (162 atoms): 1,965 to 5,062 s each on 4 vCPUs (AMD EPYC, Intel Xeon).", "r²SCAN relaxation, 128 runs (162 atoms): 95 to 1,274 s each on 16 vCPUs (AMD EPYC, Intel Xeon).", "HSE06 single point, 3 runs (162 atoms): 422 to 584 s each on 16 vCPUs (AMD EPYC)."]}